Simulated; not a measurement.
{"formula": "CuZnRuO4", "space_group": "Imma", "property": "band gap", "method": {"name": "HSE06, without phonons or spin–orbit coupling", "program": "dft", "known_error": "In our tests on 44 magnetic insulators of 3d metals, HSE06 missed the measured gap, mostly an edge of absorption, by 0.7 eV on average, and was usually too wide."}, "notes": ["The least direct gap is taken within one spin.", "Coordinates of k are in the reciprocal axes of the conventional cell.", "The remaining notes are on the crystal's structure and ground state.", "r²SCAN binds monovalent Cu in oxides too weakly against divalent Cu and the metal, by about 0.1 eV for each Cu atom in our test against measurement. So it makes Cu₂O unstable against CuO and Cu, though the real one is stable.", "Without a U, r²SCAN can turn an insulating oxide or halide with moments into a metal.", "r²SCAN can give a metal moments that are too large, or that the real one lacks, and can choose the wrong order."], "caution": "Some of these results are doubtful; see the notes after them.", "values": {"band_gap_eV": 1.07, "gap_type": "indirect", "valence_top_at": "Γ", "conduction_bottom_at": "zone-boundary point k = (0, 0, 1)", "least_direct_gap_eV": 1.36, "least_direct_gap_at": "Γ"}, "structure": {"cell": {"a": 5.729, "b": 5.831, "c": 9.15}, "sites": [["Cu", "4c", 0.25, 0.25, 0.25], ["Zn", "4e", 0, 0.25, 0.6554], ["Ru", "4a", 0, 0, 0], ["O", "8h", 0, 0.0275, 0.2198], ["O", "8i", 0.2364, 0.25, 0.9806]], "relaxed_in": "r²SCAN", "starting_structure": "a calculated one from the Alexandria database"}, "ground_state": {"method": "r²SCAN", "program": "dft", "energy_above_hull_meV_per_atom": 51, "band_gap_eV": 0.0, "magnetic_order": "ferrimagnetic", "kind_of_order_is_decided_in_this_method": false}, "notes_on_the_results": {"notes": ["Both edges belong to the minority spin.", "HSE06 can hold up moments and open a false gap in a compound of a 4d or 5d metal that is really a metal, as many ruthenates and molybdates are.", "The structure was relaxed as a metal's, since r²SCAN leaves it no gap.", "The remaining notes are on the crystal's structure and ground state.", "The magnetic order is undecided, since the lowest states are too close to rank with confidence.", "The ground state leaves out spin–orbit coupling, which is strong on Ru, and can change or remove the moments, and with them the order and any gap."]}, "run_times": {"this_property": ["HSE06 single point with band energies (14 atoms, 5×5×5 k-mesh, bands at 10 k-points, spin-polarised): 72 s on 16 vCPUs (AMD EPYC)."]}}